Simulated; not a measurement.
{"formula": "Cs2RbGe2Br7", "space_group": "C2/m", "property": "point defect", "of": {"defect": "Br vacancy", "site": ["Br", "2b", 0, 0.5, 0]}, "method": {"name": "DD-RSH-CAM supercell at one k-point, with the atoms held where r²SCAN+rVV10 left them after a search in PBEsol, and corrected for its size", "program": "VASP 6.6.1, with our DFT code for the band gap and the permittivities, and pydefect 0.10.1 for the correction", "known_error": "Seven anion vacancies' levels were 0.2 eV from measured ones on average."}, "notes": ["Charges from +1 to −3 were calculated, in a supercell of 48 atoms whose images lie 11.0 Å apart. There, at one mean-value k-point, away from Γ, VASP relaxed 17 defect structures with PBEsol, and then, with r²SCAN+rVV10, the best at each charge that the defect held. A relaxation stops, often at its first step in the second functional, once it is predicted to gain under 4 meV more in the first or 8 meV in the second, and that gain is counted. One that runs out of steps may have up to 50 meV left. The size correction (after Kumagai and Oba) uses a static permittivity of 19 to 29 by axis. Of three sites it is on the one that is lowest at a charge of +1, by 0.20 and 0.39 eV in PBEsol. Its other charges were started only there, and on another site its levels may differ.", "The study in r²SCAN has these doubts. A charge more negative than −1 would be unusual for this defect, and isn't counted. Its last electrons may be trapped on the host's atoms beside it. Whether a charge more negative than −1 is stable isn't known, since that turns on an energy that this method can't give. The hybrid ran only on its structures, so a level beside a charge of −3 isn't settled here either.", "Only the nearest neighbours are listed, so longer bonds may be left out.", "The remaining notes are on the crystal's structure and ground state.", "The gap of a halide in r²SCAN+rVV10 is typically 25 to 35% too narrow, by our tests."], "caution": "Some of these results are doubtful; see the notes after them.", "structure": {"cell": {"a": 7.816, "b": 7.761, "c": 14.751, "beta": 104.49}, "sites": [["Cs", "4i", 0.179, 0, 0.3608], ["Rb", "2a", 0, 0, 0], ["Ge", "4i", 0.388, 0, 0.8049], ["Br", "2b", 0, 0.5, 0], ["Br", "4i", 0.3012, 0, 0.611], ["Br", "8j", 0.1673, 0.2425, 0.8144]], "relaxed_in": "r²SCAN+rVV10", "starting_structure": "a calculated one from the Alexandria database"}, "values": {"host_band_gap_eV": 2.35}, "ground_state": {"method": "r²SCAN+rVV10", "program": "our DFT code", "energy_above_hull_meV_per_atom": 22, "magnetic_order": "none"}, "notes_on_the_results": {"notes": ["VASP then ran DD-RSH-CAM on six of the defect's structures and on the perfect cell, with the atoms held. Those are the states that were stable in r²SCAN or might become so, and the hybrid hasn't tested any other charge. The valence-band top is the perfect cell's highest level, moved by r²SCAN's step from its k-point to the true top, and the gap of 2.3 eV is DD-RSH-CAM's by our DFT code. DD-RSH-CAM's share of exact exchange falls from 100% at short range to 21% at long range, which is the inverse of the crystal's electronic permittivity, and is half way between at 0.4 Å.", "As the Fermi level rises through the gap, the defect's charge seems to go from +1 to −1. (+1/−1) isn't settled: at a charge of 0, the study in r²SCAN, with self-interaction taken out, traps its electron, and the hybrid binds it less than that study does, and by under 0.6 eV if at all, on a structure from that study. Whatever that state's energy, the charges +1 and −1 cross 1.76 eV above the valence-band top and 0.59 eV below the conduction-band bottom, so the donor level is at least that deep. The charge of −1 may not be stable at all, since the state at a charge of 0 may lie lower.", "Counting from the valence-band top, the study from r²SCAN+rVV10's energies, in HSE06's gap of 1.8 eV, has (+1/0) at 1.04 eV; (0/−1) at 1.06 eV; (−1/−3) at 1.71 eV. That puts (+1/0) 0.72 eV, (0/−1) 0.70 eV and (−1/−3) 0.06 eV below HSE06's conduction-band bottom. That study's energy at a charge of 0 isn't plain r²SCAN's, whose self-interaction tends to spread a carrier. The trapped electron's energy is taken from its orbital, as calculated in the same structure without that carrier. Not all of that study's levels are settled.", "At a charge of +1, its 2 nearest Ge (at first 2.79 Å away) move about 0.1 Å outwards. At a charge of −1, one Ge atom nearby moves 1.4 Å towards the site, and then has 2 Br at 2.55 Å and 1 Ge at 2.80 Å, while one other Ge atom moves 1.4 Å towards the site.", "With self-interaction taken out, the study in r²SCAN traps an electron 0.72 eV from the conduction-band bottom, at a charge of 0. Methods can differ by half an eV or more on such a carrier, even on one structure.", "These further numbers aren't settled. A state at a charge of 0 isn't counted, since a carrier is bound less than in r²SCAN with its self-interaction taken out. If it is counted, then by DD-RSH-CAM's own states, at +1, 0, −1, −2 and −3, the metastable (+1/0) lies 0.30 eV below the conduction-band bottom."]}, "run_times": {"this_property": ["Our DFT code, r²SCAN DFPT permittivity and Born charges with their ground state (12 atoms, 72 k-points, 432-point k-mesh for the density and further k-points of its own for the field's response): 8.3 min on 16 vCPUs (Intel Xeon).", "Our DFT code, RPA@r²SCAN dielectric matrix at one q-point with its ground state (12 atoms, 2 k-points, 1,807 empty bands, 150 eV screening cutoff): 1.9 min on 16 vCPUs (Intel Xeon).", "Our DFT code, DD-RSH-CAM single point (12 atoms, 48 k-points): 2.5 min on 32 vCPUs (Intel Xeon).", "Our DFT code, r²SCAN single point, 2 runs (12 atoms): 13 s (24 k-points) and 27 s (96 k-points) on 4 vCPUs (Intel Xeon).", "Our DFT code, r²SCAN single point with band energies (12 atoms, 24 k-points, bands at 78 k-points): 15 s on 16 vCPUs (Intel Xeon).", "Our DFT code, r²SCAN single point with band energies, 3 runs (12 atoms): from 19 s (48 k-points, bands at 4 k-points) to 24 s (24 k-points, bands at 30 k-points) on 4 vCPUs (Intel Xeon), summing to 66 s.", "Our DFT code, HSE06 single point (12 atoms, 48 k-points): 2.2 min on 32 vCPUs (Intel Xeon).", "Our DFT code, r²SCAN DFPT Γ-point phonons, permittivity and Born charges with their ground state (12 atoms, 72 k-points, 432-point k-mesh for the density and further k-points of its own for the field's response): 6.2 min on 16 vCPUs (Intel Xeon).", "Our DFT code, r²SCAN DFPT Γ-point phonons with their ground state (12 atoms, 243 k-points): 2.9 min on 16 vCPUs (Intel Xeon).", "pydefect, finite-size charge corrections, 26 runs: 2 to 3 s each on 4 vCPUs, summing to 58 s.", "Its runs, timed or not, include those on the perfect crystal, and the semilocal search for the defect's structures."]}}